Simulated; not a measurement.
{"material": "amorphous Ta₀.₈Nb₀.₂O₂.₅ on GaN", "family": "amorphous insulators on GaN and silicon carbide", "design": {"channel": "GaN", "host": "Ta", "guest": "Nb", "share": 0.2, "nitrogen": 0}, "what": "one periodic stack of amorphous Ta₀.₈Nb₀.₂O₂.₅ and GaN(0001), with two interfaces", "formula": "Ga120Nb6Ta24H18N120O84", "method": "Quenched from the melt with the learned potential PET-MAD, and partly relaxed in r²SCAN with the channel's inner planes held. The barriers use this stack's line-up, HSE06 edges for the channel, and dielectric-dependent PBE0 edges for the vibrating glass. The channel is two mirrored halves, whose backs are capped with hydrogen and face each other across a gap.", "check_against_measurements": {"summary": "Barriers for holes were compared with 18 photoemission values from three groups, mostly of simple oxides on GaN. A change of insulator within one group's values was 0.63 eV off, against 1.03 eV for predicting no change, but among the metal oxides alone it was hardly better than predicting no change. Barriers for electrons failed the same check (1.6 eV off, no better than no change), and oxynitrides, the interface's own dipole and the other properties are unchecked.", "properties": {"barrier for holes": {"bar": "missed, with an error in a change of 0.63 eV, where 0.5 was allowed and predicting no change gives 1.03", "least_change_taken_as_resolved": "0.65 eV"}}, "failed": {"barrier for electrons": "an error in a change of 1.63 eV, against a bar of 0.50 and 1.60 for predicting no change"}}, "known_limit": "Against 12 measured cases on GaN and SiC, ten of this method's conduction edges were within about 0.8 eV, as often high as low. MgO's was about 3 eV too low, and that of an oxide of Al and Ti 1.5 eV too high. So a change in the barrier for electrons between insulators was no better than predicting none.", "caveats": ["By our own rule, a cell is partly crystallised if its cations' strongest Bragg peak is over half a perfect crystal's. Glassy ones have 0.15 to 0.4 of it, and some lie between.", "The hybrid's gaps of these glasses can miss those of real films by about 2 eV either way. Silica's is 9.9 eV against a measured 8.9 (Afanas'ev and Stesmans, 2000), and MgO's barriers on GaN are 2.3 eV for holes and 0.1 for electrons, against a measured 1.2 and 2.8 (Supardan and colleagues, 2019)."], "against_photoemission": "This very pair wasn't compared. In the check's Ta₂O₅ on GaN, the insulator's conduction edge over the channel's valence edge is 0.78 eV above one group's measured value, and the barrier for holes is 0.44 eV above one group's measured value. This design may miss by another amount.", "quench_ps": 13.8, "partly_crystallised": false, "strongest_bragg_peak_of_the_cations": 0.245, "barriers_ev": {"electrons": 1.253, "holes": 1.132}, "r2scan_gap_at_one_k_point_ev": 2.217, "largest_force_left_ev_angstrom": 0.042, "structure_from_learned_potential": {"lattice_angstrom": [[9.567, 5.524, 0.0], [-9.567, 5.524, 0.0], [0.0, 0.0, 49.512]], "sites_fractional": [["Ga", 0.0048, 0.4999, 0.5662], ["Ga", 0.1685, 0.8381, 0.563], ["Ga", 0.0028, 0.0006, 0.5665], ["Ga", 0.1653, 0.3298, 0.5651], ["Ga", 0.3327, 0.673, 0.5663], ["Ga", 0.3363, 0.1704, 0.5675], ["Ga", 0.4945, 0.5009, 0.5674], ["Ga", 0.6682, 0.8424, 0.5672], ["Ga", 0.4988, 0.0035, 0.5664], ["Ga", 0.6648, 0.3329, 0.565], ["Ga", 0.8347, 0.6659, 0.567], ["Ga", 0.8384, 0.1707, 0.5667], ["N", 0.1653, 0.6689, 0.5528], ["N", 0.3352, 0.0057, 0.5525], ["N", 0.1686, 0.164, 0.5531], ["N", 0.3296, 0.5042, 0.5537], ["N", 0.501, 0.8374, 0.5534], ["N", 0.4997, 0.3385, 0.5531], ["N", 0.6665, 0.67, 0.5563], ["N", 0.8381, 0.0035, 0.5538], ["N", 0.669, 0.1658, 0.5538], ["N", 0.8358, 0.5002, 0.5544], ["N", 0.9973, 0.8319, 0.5528], ["N", 0.001, 0.3336, 0.5524], ["Ga", 0.1665, 0.6663, 0.5137], ["Ga", 0.3343, 0.0018, 0.5137], ["Ga", 0.1671, 0.1657, 0.5141], ["Ga", 0.3328, 0.5007, 0.5143], ["Ga", 0.5002, 0.834, 0.5142], ["Ga", 0.4992, 0.3338, 0.5142], ["Ga", 0.6665, 0.6671, 0.5152], ["Ga", 0.8343, 0.0007, 0.5145], ["Ga", 0.6672, 0.166, 0.5143], ["Ga", 0.8341, 0.5002, 0.5145], ["Ga", 0.9991, 0.8333, 0.5138], ["Ga", 0.9999, 0.333, 0.5137], ["N", 0.0, 0.5, 0.5013], ["N", 0.1667, 0.8333, 0.5013], ["N", 0.0, 0.0, 0.5013], ["N", 0.1667, 0.3333, 0.5013], ["N", 0.3333, 0.6667, 0.5013], ["N", 0.3333, 0.1667, 0.5013], ["N", 0.5, 0.5, 0.5013], ["N", 0.6667, 0.8333, 0.5013], ["N", 0.5, 0.0, 0.5013], ["N", 0.6667, 0.3333, 0.5013], ["N", 0.8333, 0.6667, 0.5013], ["N", 0.8333, 0.1667, 0.5013], ["Ga", 0.0, 0.5, 0.4618], ["Ga", 0.1667, 0.8333, 0.4618], ["Ga", 0.0, 0.0, 0.4618], ["Ga", 0.1667, 0.3333, 0.4618], ["Ga", 0.3333, 0.6667, 0.4618], ["Ga", 0.3333, 0.1667, 0.4618], ["Ga", 0.5, 0.5, 0.4618], ["Ga", 0.6667, 0.8333, 0.4618], ["Ga", 0.5, 0.0, 0.4618], ["Ga", 0.6667, 0.3333, 0.4618], ["Ga", 0.8333, 0.6667, 0.4618], ["Ga", 0.8333, 0.1667, 0.4618], ["N", 0.1667, 0.6667, 0.4488], ["N", 0.3333, 1.0, 0.4488], ["N", 0.1667, 0.1667, 0.4488], ["N", 0.3333, 0.5, 0.4488], ["N", 0.5, 0.8333, 0.4488], ["N", 0.5, 0.3333, 0.4488], ["N", 0.6667, 0.6667, 0.4488], ["N", 0.8333, 1.0, 0.4488], ["N", 0.6667, 0.1667, 0.4488], ["N", 0.8333, 0.5, 0.4488], ["N", 0.0, 0.8333, 0.4488], ["N", 1.0, 0.3333, 0.4488], ["Ga", 0.1667, 0.6667, 0.4093], ["Ga", 0.3333, 1.0, 0.4093], ["Ga", 0.1667, 0.1667, 0.4093], ["Ga", 0.3333, 0.5, 0.4093], ["Ga", 0.5, 0.8333, 0.4093], ["Ga", 0.5, 0.3333, 0.4093], ["Ga", 0.6667, 0.6667, 0.4093], ["Ga", 0.8333, 1.0, 0.4093], ["Ga", 0.6667, 0.1667, 0.4093], ["Ga", 0.8333, 0.5, 0.4093], ["Ga", 0.0, 0.8333, 0.4093], ["Ga", 1.0, 0.3333, 0.4093], ["N", 0.0, 0.5, 0.3964], ["N", 0.1667, 0.8333, 0.3964], ["N", 0.0, 0.0, 0.3964], ["N", 0.1667, 0.3333, 0.3964], ["N", 0.3333, 0.6667, 0.3964], ["N", 0.3333, 0.1667, 0.3964], ["N", 0.5, 0.5, 0.3964], ["N", 0.6667, 0.8333, 0.3964], ["N", 0.5, 0.0, 0.3964], ["N", 0.6667, 0.3333, 0.3964], ["N", 0.8333, 0.6667, 0.3964], ["N", 0.8333, 0.1667, 0.3964], ["Ga", 0.0, 0.5, 0.3569], ["Ga", 0.1667, 0.8333, 0.3569], ["Ga", 0.0, 0.0, 0.3569], ["Ga", 0.1667, 0.3333, 0.3569], ["Ga", 0.3333, 0.6667, 0.3569], ["Ga", 0.3333, 0.1667, 0.3569], ["Ga", 0.5, 0.5, 0.3569], ["Ga", 0.6667, 0.8333, 0.3569], ["Ga", 0.5, 0.0, 0.3569], ["Ga", 0.6667, 0.3333, 0.3569], ["Ga", 0.8333, 0.6667, 0.3569], ["Ga", 0.8333, 0.1667, 0.3569], ["N", 0.1667, 0.6667, 0.3439], ["N", 0.3333, 1.0, 0.3439], ["N", 0.1667, 0.1667, 0.3439], ["N", 0.3333, 0.5, 0.3439], ["N", 0.5, 0.8333, 0.3439], ["N", 0.5, 0.3333, 0.3439], ["N", 0.6667, 0.6667, 0.3439], ["N", 0.8333, 1.0, 0.3439], ["N", 0.6667, 0.1667, 0.3439], ["N", 0.8333, 0.5, 0.3439], ["N", 0.0, 0.8333, 0.3439], ["N", 1.0, 0.3333, 0.3439], ["H", 0.3333, 1.0, 0.3233], ["H", 0.1667, 0.1667, 0.3233], ["H", 0.3333, 0.5, 0.3233], ["H", 0.5, 0.8333, 0.3233], ["H", 0.6667, 0.6667, 0.3233], ["H", 0.6667, 0.1667, 0.3233], ["H", 0.8333, 0.5, 0.3233], ["H", 0.0, 0.8333, 0.3233], ["H", 1.0, 0.3333, 0.3233], ["Ga", 0.0017, 0.5041, 0.0019], ["Ga", 0.1666, 0.8335, 0.9982], ["Ga", 0.9935, 0.9984, 0.998], ["Ga", 0.1695, 0.3336, 0.0014], ["Ga", 0.3366, 0.6689, 0.9992], ["Ga", 0.3311, 0.1644, 0.0002], ["Ga", 0.5004, 0.503, 0.0015], ["Ga", 0.6654, 0.8328, 0.0037], ["Ga", 0.5035, 0.0021, 0.0005], ["Ga", 0.6682, 0.3356, 0.0004], ["Ga", 0.8322, 0.6716, 0.9976], ["Ga", 0.8318, 0.1661, 0.0007], ["N", 0.1703, 0.6705, 0.0125], ["N", 0.3335, 0.9991, 0.0119], ["N", 0.1634, 0.1627, 0.0121], ["N", 0.3335, 0.5021, 0.0132], ["N", 0.4983, 0.8345, 0.0143], ["N", 0.4985, 0.3326, 0.0132], ["N", 0.6671, 0.6653, 0.014], ["N", 0.8329, 0.0023, 0.0139], ["N", 0.6677, 0.1702, 0.0132], ["N", 0.8335, 0.5051, 0.012], ["N", 0.0013, 0.8352, 0.0116], ["N", 0.0007, 0.3344, 0.0135], ["Ga", 0.1681, 0.6681, 0.0521], ["Ga", 0.3331, 0.9994, 0.0519], ["Ga", 0.1657, 0.1653, 0.052], ["Ga", 0.3335, 0.5009, 0.0526], ["Ga", 0.4992, 0.8333, 0.053], ["Ga", 0.4998, 0.333, 0.0525], ["Ga", 0.6674, 0.666, 0.0529], ["Ga", 0.8343, 0.001, 0.0528], ["Ga", 0.667, 0.1671, 0.0525], ["Ga", 0.8331, 0.5013, 0.052], ["Ga", 0.0002, 0.8336, 0.0514], ["Ga", 1.0, 0.3332, 0.0526], ["N", 0.0, 0.5, 0.0654], ["N", 0.1667, 0.8333, 0.0654], ["N", 0.0, 0.0, 0.0654], ["N", 0.1667, 0.3333, 0.0654], ["N", 0.3333, 0.6667, 0.0654], ["N", 0.3333, 0.1667, 0.0654], ["N", 0.5, 0.5, 0.0654], ["N", 0.6667, 0.8333, 0.0654], ["N", 0.5, 0.0, 0.0654], ["N", 0.6667, 0.3333, 0.0654], ["N", 0.8333, 0.6667, 0.0654], ["N", 0.8333, 0.1667, 0.0654], ["Ga", 0.0, 0.5, 0.1049], ["Ga", 0.1667, 0.8333, 0.1049], ["Ga", 0.0, 0.0, 0.1049], ["Ga", 0.1667, 0.3333, 0.1049], ["Ga", 0.3333, 0.6667, 0.1049], ["Ga", 0.3333, 0.1667, 0.1049], ["Ga", 0.5, 0.5, 0.1049], ["Ga", 0.6667, 0.8333, 0.1049], ["Ga", 0.5, 0.0, 0.1049], ["Ga", 0.6667, 0.3333, 0.1049], ["Ga", 0.8333, 0.6667, 0.1049], ["Ga", 0.8333, 0.1667, 0.1049], ["N", 0.1667, 0.6667, 0.1178], ["N", 0.3333, 1.0, 0.1178], ["N", 0.1667, 0.1667, 0.1178], ["N", 0.3333, 0.5, 0.1178], ["N", 0.5, 0.8333, 0.1178], ["N", 0.5, 0.3333, 0.1178], ["N", 0.6667, 0.6667, 0.1178], ["N", 0.8333, 1.0, 0.1178], ["N", 0.6667, 0.1667, 0.1178], ["N", 0.8333, 0.5, 0.1178], ["N", 0.0, 0.8333, 0.1178], ["N", 1.0, 0.3333, 0.1178], ["Ga", 0.1667, 0.6667, 0.1574], ["Ga", 0.3333, 1.0, 0.1574], ["Ga", 0.1667, 0.1667, 0.1574], ["Ga", 0.3333, 0.5, 0.1574], ["Ga", 0.5, 0.8333, 0.1574], ["Ga", 0.5, 0.3333, 0.1574], ["Ga", 0.6667, 0.6667, 0.1574], ["Ga", 0.8333, 1.0, 0.1574], ["Ga", 0.6667, 0.1667, 0.1574], ["Ga", 0.8333, 0.5, 0.1574], ["Ga", 0.0, 0.8333, 0.1574], ["Ga", 1.0, 0.3333, 0.1574], ["N", 0.0, 0.5, 0.1703], ["N", 0.1667, 0.8333, 0.1703], ["N", 0.0, 0.0, 0.1703], ["N", 0.1667, 0.3333, 0.1703], ["N", 0.3333, 0.6667, 0.1703], ["N", 0.3333, 0.1667, 0.1703], ["N", 0.5, 0.5, 0.1703], ["N", 0.6667, 0.8333, 0.1703], ["N", 0.5, 0.0, 0.1703], ["N", 0.6667, 0.3333, 0.1703], ["N", 0.8333, 0.6667, 0.1703], ["N", 0.8333, 0.1667, 0.1703], ["Ga", 0.0, 0.5, 0.2098], ["Ga", 0.1667, 0.8333, 0.2098], ["Ga", 0.0, 0.0, 0.2098], ["Ga", 0.1667, 0.3333, 0.2098], ["Ga", 0.3333, 0.6667, 0.2098], ["Ga", 0.3333, 0.1667, 0.2098], ["Ga", 0.5, 0.5, 0.2098], ["Ga", 0.6667, 0.8333, 0.2098], ["Ga", 0.5, 0.0, 0.2098], ["Ga", 0.6667, 0.3333, 0.2098], ["Ga", 0.8333, 0.6667, 0.2098], ["Ga", 0.8333, 0.1667, 0.2098], ["N", 0.1667, 0.6667, 0.2227], ["N", 0.3333, 1.0, 0.2227], ["N", 0.1667, 0.1667, 0.2227], ["N", 0.3333, 0.5, 0.2227], ["N", 0.5, 0.8333, 0.2227], ["N", 0.5, 0.3333, 0.2227], ["N", 0.6667, 0.6667, 0.2227], ["N", 0.8333, 1.0, 0.2227], ["N", 0.6667, 0.1667, 0.2227], ["N", 0.8333, 0.5, 0.2227], ["N", 0.0, 0.8333, 0.2227], ["N", 1.0, 0.3333, 0.2227], ["H", 0.3333, 1.0, 0.2433], ["H", 0.1667, 0.1667, 0.2433], ["H", 0.3333, 0.5, 0.2433], ["H", 0.5, 0.8333, 0.2433], ["H", 0.6667, 0.6667, 0.2433], ["H", 0.6667, 0.1667, 0.2433], ["H", 0.8333, 0.5, 0.2433], ["H", 0.0, 0.8333, 0.2433], ["H", 1.0, 0.3333, 0.2433], ["O", 0.9431, 0.3865, 0.6537], ["O", 0.942, 0.4647, 0.794], ["Ta", 0.0301, 0.0623, 0.668], ["O", 0.4761, 0.239, 0.6953], ["Ta", 0.9821, 0.472, 0.8857], ["O", 0.6716, 0.9046, 0.602], ["O", 0.1694, 0.8309, 0.9605], ["Nb", 0.4233, 0.0488, 0.696], ["O", 0.5575, 0.6368, 0.6748], ["O", 0.4387, 0.279, 0.7575], ["O", 0.7104, 0.0214, 0.8429], ["O", 0.3349, 0.6901, 0.7002], ["O", 0.6491, 0.3394, 0.9627], ["O", 0.0394, 0.0811, 0.7049], ["Ta", 0.8291, 0.4394, 0.6766], ["O", 0.936, 0.1402, 0.649], ["O", 0.8759, 0.8016, 0.7139], ["O", 0.6849, 0.3372, 0.6528], ["O", 0.175, 0.9498, 0.9044], ["Nb", 0.3277, 0.078, 0.7711], ["Ta", 0.9081, 0.1726, 0.8431], ["O", 0.3769, 0.85, 0.9181], ["O", 0.0248, 0.376, 0.9132], ["O", 0.6355, 0.9347, 0.7894], ["Ta", 0.5292, 0.7909, 0.6857], ["O", 0.7183, 0.3507, 0.7562], ["Ta", 0.0103, 0.3445, 0.9502], ["O", 0.8883, 0.2825, 0.8695], ["O", 0.2126, 0.4141, 0.6437], ["Ta", 0.3223, 0.339, 0.626], ["O", 0.4157, 0.952, 0.8302], ["O", 0.6574, 0.8695, 0.9209], ["O", 0.1722, 0.9407, 0.852], ["O", 0.5548, 0.1645, 0.7937], ["Ta", 0.5702, 0.3099, 0.7309], ["O", 0.0133, 0.4992, 0.9646], ["Ta", 0.0601, 0.5207, 0.8262], ["O", 0.0086, 0.7649, 0.8144], ["O", 0.5359, 0.0005, 0.9638], ["Ta", 0.5954, 0.0365, 0.8154], ["O", 0.4579, 0.0208, 0.6027], ["O", 0.3909, 0.0399, 0.6521], ["O", 0.7567, 0.7707, 0.8143], ["Ta", 0.2039, 0.722, 0.6814], ["O", 0.2035, 0.6977, 0.8175], ["Nb", 0.6741, 0.5154, 0.8932], ["O", 0.893, 0.8324, 0.7687], ["Ta", 0.8278, 0.6659, 0.8301], ["O", 0.0299, 0.5805, 0.69], ["O", 0.3453, 0.1758, 0.9623], ["O", 0.6421, 0.1088, 0.6373], ["Ta", 0.6968, 0.6562, 0.7006], ["O", 0.1388, 0.7701, 0.6461], ["O", 0.8711, 0.1912, 0.6041], ["O", 0.8706, 0.6713, 0.6049], ["O", 0.0759, 0.6507, 0.9075], ["O", 0.8187, 0.6994, 0.9614], ["O", 0.1728, 0.8603, 0.6007], ["Nb", 0.4941, 0.335, 0.9482], ["O", 0.8056, 0.4603, 0.8972], ["O", 0.996, 0.9604, 0.6035], ["Ta", 0.0348, 0.3487, 0.6261], ["O", 0.7179, 0.665, 0.9135], ["O", 0.3353, 0.7386, 0.6011], ["O", 0.3716, 0.6904, 0.9624], ["O", 0.167, 0.0263, 0.7486], ["O", 0.614, 0.5023, 0.7231], ["Ta", 0.513, 0.8482, 0.9442], ["Ta", 0.7439, 0.354, 0.7933], ["O", 0.7722, 0.2261, 0.8169], ["O", 0.9434, 0.9801, 0.9621], ["O", 0.9599, 0.8764, 0.6562], ["O", 0.6553, 0.823, 0.9671], ["O", 0.0495, 0.3396, 0.8256], ["O", 0.4643, 0.09, 0.734], ["O", 0.0041, 0.0896, 0.8623], ["Ta", 0.218, 0.8858, 0.8195], ["O", 0.465, 0.3353, 0.6456], ["Nb", 0.8088, 0.9265, 0.7886], ["O", 0.9293, 0.9237, 0.9096], ["Nb", 0.3286, 0.8634, 0.6246], ["O", 0.0497, 0.4827, 0.6017], ["O", 0.7898, 0.5912, 0.6773], ["Ta", 0.0094, 0.8226, 0.6225], ["O", 0.5415, 0.9792, 0.6918], ["O", 0.1608, 0.3358, 0.9638], ["O", 0.6343, 0.7929, 0.7147], ["O", 0.6824, 0.9, 0.6597], ["Ta", 0.0338, 0.9481, 0.8781], ["Ta", 0.8038, 0.837, 0.9407], ["O", 0.4406, 0.4841, 0.6029], ["O", 0.7212, 0.4966, 0.8075], ["Ta", 0.7444, 0.0294, 0.6308], ["O", 0.7434, 0.3387, 0.7064], ["O", 0.1969, 0.1606, 0.6524], ["O", 0.3692, 0.7776, 0.6545], ["O", 0.6368, 0.3105, 0.6007], ["O", 0.2359, 0.8884, 0.698], ["O", 0.2498, 0.0713, 0.8043], ["O", 0.9222, 0.5347, 0.8472], ["O", 0.3016, 0.9049, 0.7795], ["O", 0.6684, 0.549, 0.8569], ["O", 0.9274, 0.0689, 0.8092], ["Ta", 0.975, 0.9531, 0.7386], ["Ta", 0.1972, 0.8197, 0.9239], ["O", 0.903, 0.7801, 0.8633], ["O", 0.1361, 0.5325, 0.8634], ["O", 0.4905, 0.482, 0.964], ["O", 0.8496, 0.193, 0.9634], ["O", 0.3488, 0.1954, 0.6046], ["Ta", 0.5286, 0.2143, 0.6303], ["O", 0.5094, 0.3637, 0.9098], ["O", 0.1481, 0.2837, 0.6012], ["O", 0.8805, 0.0372, 0.7534]]}, "structure_after_r2scan": {"lattice_angstrom": [[9.567, 5.524, 0.0], [-9.567, 5.524, 0.0], [0.0, 0.0, 49.512]], "sites_fractional": [["Ga", 0.0047, 0.4974, 0.5666], ["Ga", 0.1679, 0.8361, 0.5631], ["Ga", 0.0023, 0.9984, 0.5669], ["Ga", 0.1647, 0.3271, 0.5652], ["Ga", 0.3324, 0.67, 0.5661], ["Ga", 0.3354, 0.168, 0.5676], ["Ga", 0.4942, 0.4984, 0.5677], ["Ga", 0.6677, 0.8395, 0.5672], ["Ga", 0.498, 0.0013, 0.5665], ["Ga", 0.6646, 0.3307, 0.5654], ["Ga", 0.8341, 0.6633, 0.5671], ["Ga", 0.8375, 0.168, 0.5668], ["N", 0.1651, 0.6668, 0.553], ["N", 0.3347, 0.0037, 0.5526], ["N", 0.168, 0.1617, 0.5531], ["N", 0.3294, 0.5014, 0.5539], ["N", 0.5005, 0.8356, 0.5535], ["N", 0.4996, 0.3363, 0.5534], ["N", 0.666, 0.6674, 0.5563], ["N", 0.8376, 0.0012, 0.554], ["N", 0.6683, 0.1638, 0.5539], ["N", 0.8356, 0.4978, 0.5546], ["N", 0.9968, 0.83, 0.5529], ["N", 0.0006, 0.3313, 0.5526], ["Ga", 0.1664, 0.666, 0.5138], ["Ga", 0.3343, 0.0017, 0.5137], ["Ga", 0.167, 0.1654, 0.5142], ["Ga", 0.3327, 0.5003, 0.5144], ["Ga", 0.5002, 0.834, 0.5143], ["Ga", 0.4992, 0.3336, 0.5144], ["Ga", 0.6663, 0.6667, 0.5152], ["Ga", 0.8344, 0.0006, 0.5145], ["Ga", 0.6671, 0.1658, 0.5144], ["Ga", 0.8341, 0.4999, 0.5146], ["Ga", 0.999, 0.8332, 0.5139], ["Ga", 0.9999, 0.3328, 0.5139], ["N", 0.0, 0.5, 0.5013], ["N", 0.1667, 0.8333, 0.5013], ["N", 0.0, 0.0, 0.5013], ["N", 0.1667, 0.3333, 0.5013], ["N", 0.3333, 0.6667, 0.5013], ["N", 0.3333, 0.1667, 0.5013], ["N", 0.5, 0.5, 0.5013], ["N", 0.6667, 0.8333, 0.5013], ["N", 0.5, 0.0, 0.5013], ["N", 0.6667, 0.3333, 0.5013], ["N", 0.8333, 0.6667, 0.5013], ["N", 0.8333, 0.1667, 0.5013], ["Ga", 0.0, 0.5, 0.4618], ["Ga", 0.1667, 0.8333, 0.4618], ["Ga", 0.0, 0.0, 0.4618], ["Ga", 0.1667, 0.3333, 0.4618], ["Ga", 0.3333, 0.6667, 0.4618], ["Ga", 0.3333, 0.1667, 0.4618], ["Ga", 0.5, 0.5, 0.4618], ["Ga", 0.6667, 0.8333, 0.4618], ["Ga", 0.5, 0.0, 0.4618], ["Ga", 0.6667, 0.3333, 0.4618], ["Ga", 0.8333, 0.6667, 0.4618], ["Ga", 0.8333, 0.1667, 0.4618], ["N", 0.1667, 0.6667, 0.4488], ["N", 0.3333, 1.0, 0.4488], ["N", 0.1667, 0.1667, 0.4488], ["N", 0.3333, 0.5, 0.4488], ["N", 0.5, 0.8333, 0.4488], ["N", 0.5, 0.3333, 0.4488], ["N", 0.6667, 0.6667, 0.4488], ["N", 0.8333, 1.0, 0.4488], ["N", 0.6667, 0.1667, 0.4488], ["N", 0.8333, 0.5, 0.4488], ["N", 0.0, 0.8333, 0.4488], ["N", 1.0, 0.3333, 0.4488], ["Ga", 0.1667, 0.6667, 0.4093], ["Ga", 0.3333, 1.0, 0.4093], ["Ga", 0.1667, 0.1667, 0.4093], ["Ga", 0.3333, 0.5, 0.4093], ["Ga", 0.5, 0.8333, 0.4093], ["Ga", 0.5, 0.3333, 0.4093], ["Ga", 0.6667, 0.6667, 0.4093], ["Ga", 0.8333, 1.0, 0.4093], ["Ga", 0.6667, 0.1667, 0.4093], ["Ga", 0.8333, 0.5, 0.4093], ["Ga", 0.0, 0.8333, 0.4093], ["Ga", 1.0, 0.3333, 0.4093], ["N", 0.0, 0.5, 0.3964], ["N", 0.1667, 0.8333, 0.3964], ["N", 0.0, 0.0, 0.3964], ["N", 0.1667, 0.3333, 0.3964], ["N", 0.3333, 0.6667, 0.3964], ["N", 0.3333, 0.1667, 0.3964], ["N", 0.5, 0.5, 0.3964], ["N", 0.6667, 0.8333, 0.3964], ["N", 0.5, 0.0, 0.3964], ["N", 0.6667, 0.3333, 0.3964], ["N", 0.8333, 0.6667, 0.3964], ["N", 0.8333, 0.1667, 0.3964], ["Ga", 0.0, 0.5, 0.3569], ["Ga", 0.1667, 0.8333, 0.3569], ["Ga", 0.0, 0.0, 0.3569], ["Ga", 0.1667, 0.3333, 0.3569], ["Ga", 0.3333, 0.6667, 0.3569], ["Ga", 0.3333, 0.1667, 0.3569], ["Ga", 0.5, 0.5, 0.3569], ["Ga", 0.6667, 0.8333, 0.3569], ["Ga", 0.5, 0.0, 0.3569], ["Ga", 0.6667, 0.3333, 0.3569], ["Ga", 0.8333, 0.6667, 0.3569], ["Ga", 0.8333, 0.1667, 0.3569], ["N", 0.1667, 0.6667, 0.3439], ["N", 0.3333, 1.0, 0.3439], ["N", 0.1667, 0.1667, 0.3439], ["N", 0.3333, 0.5, 0.3439], ["N", 0.5, 0.8333, 0.3439], ["N", 0.5, 0.3333, 0.3439], ["N", 0.6667, 0.6667, 0.3439], ["N", 0.8333, 1.0, 0.3439], ["N", 0.6667, 0.1667, 0.3439], ["N", 0.8333, 0.5, 0.3439], ["N", 0.0, 0.8333, 0.3439], ["N", 1.0, 0.3333, 0.3439], ["H", 0.3333, 1.0, 0.3233], ["H", 0.1667, 0.1667, 0.3233], ["H", 0.3333, 0.5, 0.3233], ["H", 0.5, 0.8333, 0.3233], ["H", 0.6667, 0.6667, 0.3233], ["H", 0.6667, 0.1667, 0.3233], ["H", 0.8333, 0.5, 0.3233], ["H", 0.0, 0.8333, 0.3233], ["H", 1.0, 0.3333, 0.3233], ["Ga", 0.0017, 0.5035, 0.0018], ["Ga", 0.1668, 0.8328, 0.9979], ["Ga", 0.993, 0.9972, 0.9978], ["Ga", 0.1693, 0.3333, 0.0015], ["Ga", 0.337, 0.6688, 0.9992], ["Ga", 0.3311, 0.1639, 0.0002], ["Ga", 0.5004, 0.5021, 0.0014], ["Ga", 0.665, 0.8312, 0.0034], ["Ga", 0.5039, 0.001, 0.0006], ["Ga", 0.6677, 0.335, 0.0006], ["Ga", 0.8324, 0.6707, 0.9979], ["Ga", 0.8313, 0.1653, 0.0009], ["N", 0.1704, 0.67, 0.0124], ["N", 0.3339, 0.9985, 0.0119], ["N", 0.1631, 0.162, 0.0121], ["N", 0.3338, 0.5018, 0.0132], ["N", 0.4988, 0.8339, 0.0144], ["N", 0.4983, 0.332, 0.0134], ["N", 0.6671, 0.6643, 0.0141], ["N", 0.8325, 0.001, 0.0138], ["N", 0.6676, 0.1697, 0.0133], ["N", 0.8336, 0.5042, 0.0122], ["N", 0.002, 0.835, 0.0116], ["N", 0.0006, 0.3339, 0.0137], ["Ga", 0.1681, 0.6681, 0.052], ["Ga", 0.3331, 0.9992, 0.0518], ["Ga", 0.1656, 0.1651, 0.052], ["Ga", 0.3336, 0.5009, 0.0525], ["Ga", 0.4993, 0.8332, 0.053], ["Ga", 0.4997, 0.333, 0.0525], ["Ga", 0.6673, 0.6658, 0.0529], ["Ga", 0.8341, 0.0007, 0.0527], ["Ga", 0.6668, 0.167, 0.0526], ["Ga", 0.8331, 0.5013, 0.052], ["Ga", 0.0003, 0.8336, 0.0513], ["Ga", 1.0, 0.3333, 0.0527], ["N", 0.0, 0.5, 0.0654], ["N", 0.1667, 0.8333, 0.0654], ["N", 0.0, 0.0, 0.0654], ["N", 0.1667, 0.3333, 0.0654], ["N", 0.3333, 0.6667, 0.0654], ["N", 0.3333, 0.1667, 0.0654], ["N", 0.5, 0.5, 0.0654], ["N", 0.6667, 0.8333, 0.0654], ["N", 0.5, 0.0, 0.0654], ["N", 0.6667, 0.3333, 0.0654], ["N", 0.8333, 0.6667, 0.0654], ["N", 0.8333, 0.1667, 0.0654], ["Ga", 0.0, 0.5, 0.1049], ["Ga", 0.1667, 0.8333, 0.1049], ["Ga", 0.0, 0.0, 0.1049], ["Ga", 0.1667, 0.3333, 0.1049], ["Ga", 0.3333, 0.6667, 0.1049], ["Ga", 0.3333, 0.1667, 0.1049], ["Ga", 0.5, 0.5, 0.1049], ["Ga", 0.6667, 0.8333, 0.1049], ["Ga", 0.5, 0.0, 0.1049], ["Ga", 0.6667, 0.3333, 0.1049], ["Ga", 0.8333, 0.6667, 0.1049], ["Ga", 0.8333, 0.1667, 0.1049], ["N", 0.1667, 0.6667, 0.1178], ["N", 0.3333, 1.0, 0.1178], ["N", 0.1667, 0.1667, 0.1178], ["N", 0.3333, 0.5, 0.1178], ["N", 0.5, 0.8333, 0.1178], ["N", 0.5, 0.3333, 0.1178], ["N", 0.6667, 0.6667, 0.1178], ["N", 0.8333, 1.0, 0.1178], ["N", 0.6667, 0.1667, 0.1178], ["N", 0.8333, 0.5, 0.1178], ["N", 0.0, 0.8333, 0.1178], ["N", 1.0, 0.3333, 0.1178], ["Ga", 0.1667, 0.6667, 0.1574], ["Ga", 0.3333, 1.0, 0.1574], ["Ga", 0.1667, 0.1667, 0.1574], ["Ga", 0.3333, 0.5, 0.1574], ["Ga", 0.5, 0.8333, 0.1574], ["Ga", 0.5, 0.3333, 0.1574], ["Ga", 0.6667, 0.6667, 0.1574], ["Ga", 0.8333, 1.0, 0.1574], ["Ga", 0.6667, 0.1667, 0.1574], ["Ga", 0.8333, 0.5, 0.1574], ["Ga", 0.0, 0.8333, 0.1574], ["Ga", 1.0, 0.3333, 0.1574], ["N", 0.0, 0.5, 0.1703], ["N", 0.1667, 0.8333, 0.1703], ["N", 0.0, 0.0, 0.1703], ["N", 0.1667, 0.3333, 0.1703], ["N", 0.3333, 0.6667, 0.1703], ["N", 0.3333, 0.1667, 0.1703], ["N", 0.5, 0.5, 0.1703], ["N", 0.6667, 0.8333, 0.1703], ["N", 0.5, 0.0, 0.1703], ["N", 0.6667, 0.3333, 0.1703], ["N", 0.8333, 0.6667, 0.1703], ["N", 0.8333, 0.1667, 0.1703], ["Ga", 0.0, 0.5, 0.2098], ["Ga", 0.1667, 0.8333, 0.2098], ["Ga", 0.0, 0.0, 0.2098], ["Ga", 0.1667, 0.3333, 0.2098], ["Ga", 0.3333, 0.6667, 0.2098], ["Ga", 0.3333, 0.1667, 0.2098], ["Ga", 0.5, 0.5, 0.2098], ["Ga", 0.6667, 0.8333, 0.2098], ["Ga", 0.5, 0.0, 0.2098], ["Ga", 0.6667, 0.3333, 0.2098], ["Ga", 0.8333, 0.6667, 0.2098], ["Ga", 0.8333, 0.1667, 0.2098], ["N", 0.1667, 0.6667, 0.2227], ["N", 0.3333, 1.0, 0.2227], ["N", 0.1667, 0.1667, 0.2227], ["N", 0.3333, 0.5, 0.2227], ["N", 0.5, 0.8333, 0.2227], ["N", 0.5, 0.3333, 0.2227], ["N", 0.6667, 0.6667, 0.2227], ["N", 0.8333, 1.0, 0.2227], ["N", 0.6667, 0.1667, 0.2227], ["N", 0.8333, 0.5, 0.2227], ["N", 0.0, 0.8333, 0.2227], ["N", 1.0, 0.3333, 0.2227], ["H", 0.3333, 1.0, 0.2433], ["H", 0.1667, 0.1667, 0.2433], ["H", 0.3333, 0.5, 0.2433], ["H", 0.5, 0.8333, 0.2433], ["H", 0.6667, 0.6667, 0.2433], ["H", 0.6667, 0.1667, 0.2433], ["H", 0.8333, 0.5, 0.2433], ["H", 0.0, 0.8333, 0.2433], ["H", 1.0, 0.3333, 0.2433], ["O", 0.9405, 0.3779, 0.6537], ["O", 0.9467, 0.4511, 0.7943], ["Ta", 0.0274, 0.0539, 0.6677], ["O", 0.4758, 0.2286, 0.6958], ["Ta", 0.9841, 0.4665, 0.8856], ["O", 0.6715, 0.8927, 0.6026], ["O", 0.1717, 0.8279, 0.9604], ["Nb", 0.4208, 0.0386, 0.6945], ["O", 0.5503, 0.6237, 0.6749], ["O", 0.4418, 0.2681, 0.759], ["O", 0.7075, 0.0132, 0.845], ["O", 0.3316, 0.6795, 0.7005], ["O", 0.6481, 0.337, 0.9631], ["O", 0.0307, 0.0644, 0.7046], ["Ta", 0.8262, 0.4281, 0.6769], ["O", 0.933, 0.1328, 0.649], ["O", 0.866, 0.7807, 0.7152], ["O", 0.678, 0.3213, 0.654], ["O", 0.1786, 0.9444, 0.9039], ["Nb", 0.3236, 0.0669, 0.7703], ["Ta", 0.9075, 0.1632, 0.8436], ["O", 0.3804, 0.8496, 0.9182], ["O", 0.0227, 0.3685, 0.9133], ["O", 0.6328, 0.915, 0.7912], ["Ta", 0.5254, 0.7785, 0.6861], ["O", 0.7207, 0.3379, 0.7564], ["Ta", 0.0083, 0.3409, 0.9503], ["O", 0.89, 0.2735, 0.8699], ["O", 0.2092, 0.4056, 0.6439], ["Ta", 0.321, 0.3325, 0.6263], ["O", 0.4149, 0.9394, 0.8308], ["O", 0.6655, 0.8746, 0.9212], ["O", 0.1721, 0.9294, 0.8514], ["O", 0.5608, 0.1534, 0.7951], ["Ta", 0.5694, 0.2926, 0.7317], ["O", 0.0121, 0.4958, 0.9647], ["Ta", 0.0646, 0.5102, 0.8263], ["O", 0.011, 0.7473, 0.8149], ["O", 0.5394, 0.9979, 0.9642], ["Ta", 0.5959, 0.0215, 0.8163], ["O", 0.4552, 0.012, 0.603], ["O", 0.3892, 0.0317, 0.6529], ["O", 0.7565, 0.7527, 0.8139], ["Ta", 0.2007, 0.7126, 0.6818], ["O", 0.21, 0.6858, 0.8175], ["Nb", 0.6741, 0.5084, 0.8932], ["O", 0.9055, 0.8259, 0.7699], ["Ta", 0.8282, 0.6502, 0.8305], ["O", 0.0263, 0.5717, 0.6904], ["O", 0.3449, 0.1747, 0.9625], ["O", 0.6379, 0.0974, 0.6375], ["Ta", 0.6884, 0.6375, 0.7006], ["O", 0.1384, 0.7642, 0.6463], ["O", 0.8675, 0.1833, 0.6042], ["O", 0.8673, 0.6658, 0.605], ["O", 0.0804, 0.6433, 0.9076], ["O", 0.8206, 0.6967, 0.9618], ["O", 0.1711, 0.8519, 0.6009], ["Nb", 0.4943, 0.3329, 0.9481], ["O", 0.8091, 0.4587, 0.8979], ["O", 0.9975, 0.9561, 0.6038], ["Ta", 0.0318, 0.3408, 0.6259], ["O", 0.7097, 0.6544, 0.9142], ["O", 0.3327, 0.7263, 0.6016], ["O", 0.3727, 0.6919, 0.9626], ["O", 0.1648, 0.0172, 0.748], ["O", 0.6068, 0.4859, 0.7234], ["Ta", 0.5161, 0.8476, 0.944], ["Ta", 0.7482, 0.3387, 0.7935], ["O", 0.7793, 0.2101, 0.8165], ["O", 0.9424, 0.978, 0.962], ["O", 0.958, 0.8676, 0.6564], ["O", 0.6522, 0.8135, 0.967], ["O", 0.0546, 0.3289, 0.8266], ["O", 0.4635, 0.081, 0.734], ["O", 0.0029, 0.0783, 0.8627], ["Ta", 0.2198, 0.8735, 0.8189], ["O", 0.4633, 0.3271, 0.6456], ["Nb", 0.8081, 0.9103, 0.7889], ["O", 0.9313, 0.9071, 0.9095], ["Nb", 0.3252, 0.8515, 0.6244], ["O", 0.0464, 0.4773, 0.6021], ["O", 0.7851, 0.5784, 0.6771], ["Ta", 0.0075, 0.8156, 0.6226], ["O", 0.5385, 0.9677, 0.6928], ["O", 0.1598, 0.335, 0.9642], ["O", 0.6278, 0.7769, 0.7152], ["O", 0.6816, 0.8923, 0.6605], ["Ta", 0.0359, 0.9373, 0.8775], ["Ta", 0.8045, 0.8322, 0.9404], ["O", 0.44, 0.4775, 0.6034], ["O", 0.7238, 0.4778, 0.8085], ["Ta", 0.7416, 0.0191, 0.6312], ["O", 0.7453, 0.3273, 0.7068], ["O", 0.1963, 0.1542, 0.6529], ["O", 0.3661, 0.7694, 0.6548], ["O", 0.6379, 0.305, 0.6012], ["O", 0.2337, 0.8782, 0.699], ["O", 0.2485, 0.0586, 0.8039], ["O", 0.9249, 0.5223, 0.8477], ["O", 0.3017, 0.895, 0.7795], ["O", 0.6686, 0.5391, 0.8568], ["O", 0.9238, 0.0508, 0.8098], ["Ta", 0.9696, 0.9376, 0.7384], ["Ta", 0.1989, 0.8141, 0.9238], ["O", 0.9056, 0.7659, 0.8633], ["O", 0.1393, 0.5232, 0.8637], ["O", 0.4905, 0.4794, 0.9641], ["O", 0.8485, 0.1899, 0.9638], ["O", 0.3461, 0.1872, 0.6049], ["Ta", 0.5265, 0.2055, 0.6301], ["O", 0.5104, 0.3562, 0.9097], ["O", 0.1461, 0.2774, 0.6013], ["O", 0.8697, 0.0156, 0.7533]]}, "definitions": "The barrier for holes is the channel's valence edge less the insulator's, and that for electrons is the insulator's conduction edge less the channel's. By our own rule, the glass's valence edge passes over one filled level for every 20 anions, which in oxides usually puts it 0.2 to 0.7 eV under the highest, and with nitrogen can put it further. Its conduction edge passes over up to as many empty levels that are spread over fewer than ten atoms.", "run_times": ["r²SCAN and HSE06 on the channel's crystal (4 atoms): 11 s on 16 vCPUs (Intel Xeon).", "melt, quench and vibrations of the glass with PET-MAD, 6 runs (105 atoms): 1,730 to 3,274 s each on 4 vCPUs (AMD EPYC).", "r²SCAN relaxation of the glass in the DFT code, 6 runs (105 atoms): 394 to 1,027 s each on 16 vCPUs (Intel Xeon).", "levels of the glass in the DFT code, once with HSE06 and twice with dielectric-dependent PBE0, 6 runs (105 atoms): 296 to 383 s each on 16 vCPUs (AMD EPYC).", "melt and quench of the insulator on the channel with PET-MAD, 10 runs (282 atoms): 1,090 to 1,834 s each on 16 vCPUs (AMD EPYC, Intel Xeon).", "r²SCAN relaxation of the stack in the DFT code, 10 runs (372 atoms): 410 to 1,244 s each on 16 vCPUs (AMD EPYC, Intel Xeon)."]}